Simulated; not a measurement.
{"material": "amorphous SiO₂/largely crystalline HfO₂ with an oxide layer of 75% Sc and 25% Ag", "family": "dipole layers between amorphous silica and largely crystalline hafnia", "design": {"dopant": "Sc", "codopant": "Ag", "share": 25}, "added_cations_1e14_per_cm2": {"Ag": 1.81, "Sc": 5.44}, "method": "Learned potentials made this structure. NEP89 quenched the two films, and PET-MAD relaxed them, and then, with every mass set to 25 u, melted the middle of the stack at 5000 K, held it at 3200 K for 4.5 ps, cooled it to 1400 K in 9 ps and then to 100 K, and relaxed it. r²SCAN at 500 eV (PAW, Γ point, dipole correction) then relaxed it for up to 12 steps, towards 0.12 eV/Å. Atoms tagged 0 stayed where the potentials put them, and those tagged 2 moved as one body. The undoped stacks' and crystalline oxides' values were calculated beforehand in the DFT code, with the same PAW files. A threshold shift is the vacuum step of a blank, which is the same stack with a layer of HfO₂, less this stack's.", "check_against_measurements": "This method missed its check: for six elements, differences between mean shifts were 0.32 V off, where 0.25 was allowed and predicting no change gives 0.44. That supports a large change's direction, and not its size. The other quantities are unchecked. No measured shift was compared for Ag. Measured with Sc alone, in other stacks: −0.05 V for a whole film of its oxide, with fixed charge taken out (Adachi et al., ECS Transactions 11(4), 157, 2007).", "limits": "There is no silicon channel, gate metal or fixed charge, and the layer was put at the interface by hand. The potentials have no explicit long-range electrostatics. PET-MAD's energies favour large dipoles more than r²SCAN's do, so it probably exaggerates differences between layers. The slab's free faces can set its gap. The melt's height is fixed by an assumed volume for each oxide, which the added thickness mostly repeats.", "note": "This is one small glass. Its step scatters from glass to glass by 0.6 to 1.2 V, depending on the layer, so only the mean of many is a prediction. A state's shares are as the DFT code divides it among the atoms, and another division would give other shares.", "zero_of_the_shifts": "The blank only adds HfO₂ to HfO₂, which should shift nothing, yet its vacuum step lies 0.26 ± 0.05 V from that of the stack with no layer, for an unknown cause. So the zero of these shifts is unsure by about that much, and those from the blank were mostly more negative than the measured ones.", "threshold_shift_of_all_cells_V": {"mean": -0.388, "standard_error": 0.074, "cells": 125, "mean_from_the_stack_with_no_layer": -0.122}, "r2SCAN": {"vacuum_step_hafnia_less_silica_eV": -1.604, "slab_gap_eV": 2.435, "highest_filled_state_shares": {"Si": 0.03, "O": 0.44, "Hf": 0.0, "Sc": 0.01, "Ag": 0.52}, "lowest_empty_state_shares": {"Si": 0.0, "O": 0.45, "Hf": 0.55, "Sc": 0.0, "Ag": 0.0}, "threshold_shift_V": 0.2, "largest_force_left_eV_per_angstrom": 0.074, "dopants": {"Ag": {"effective_coordination_number": 2.65, "oxygen_bond_angstrom": 2.207, "share_of_its_oxygens_on_Si": 1.0, "share_of_its_oxygens_on_Hf": 0.0}, "Sc": {"effective_coordination_number": 5.33, "oxygen_bond_angstrom": 2.099, "share_of_its_oxygens_on_Si": 0.26, "share_of_its_oxygens_on_Hf": 0.74}}, "Si_O_Si_bridges": 44, "oxygens_on_one_Si": 8, "O_O_bonds": 0}, "structure_from_the_learned_potentials": {"cell_angstrom": [10.5, 10.5, 29.0], "elements": "Si O Si O O Si Si O Si O O O O Si O Si O O O O Si O Si O O Si Si Si O O O O Si O O Si O O O Si O O O Si O Si O O O O O O O Si Si O O O O O O O Si Si Si O Si O O Si O O O Hf O O O Hf Hf O Hf O O O O O O O O O O Hf O O O Hf O O O Hf O O O O O Hf O O O Hf O Hf O Hf Hf O Hf O O O O O Hf Hf O Hf Hf O O O Hf O Hf Hf O O Hf O O O Hf O Hf Hf Sc O O O O Ag Sc O O O O Sc O Ag Sc Sc Sc O", "tags": "000011000110111111111010000111101010110101001101010011001110000000001100122111212212122122211111112122112221221221221211122211112212211221222111111111111111111111", "positions_angstrom": [[4.75, 7.036, 8.845], [2.42, 5.132, 6.099], [0.911, 1.338, 6.364], [9.968, 1.146, 5.595], [8.708, 0.375, 12.359], [7.57, 5.856, 9.521], [4.015, 5.354, 6.477], [6.361, 6.863, 9.055], [9.177, 10.267, 6.028], [2.137, 8.607, 9.982], [3.968, 0.407, 12.343], [8.077, 5.046, 8.198], [2.275, 3.751, 12.622], [3.873, 1.449, 11.134], [6.963, 4.869, 10.705], [1.015, 8.915, 11.176], [3.106, 4.737, 10.357], [10.349, 8.491, 10.102], [4.526, 0.985, 9.706], [4.303, 5.481, 12.485], [1.713, 4.729, 9.557], [4.184, 5.686, 8.086], [4.604, 7.049, 11.962], [8.884, 2.545, 8.31], [4.571, 6.675, 5.689], [6.017, 2.934, 6.452], [1.333, 4.062, 6.693], [8.221, 1.269, 11.019], [3.501, 7.883, 12.787], [6.566, 4.384, 13.372], [2.295, 1.871, 10.837], [9.097, 10.41, 7.668], [1.295, 2.9, 11.604], [2.568, 8.235, 5.708], [4.566, 2.9, 11.576], [8.727, 3.839, 7.337], [0.825, 10.308, 11.932], [7.041, 0.9, 9.975], [7.56, 3.459, 6.247], [7.541, 4.216, 12.082], [10.188, 4.301, 6.699], [7.829, 2.666, 11.673], [1.618, 2.688, 5.858], [0.97, 7.788, 9.061], [1.182, 6.208, 9.217], [10.29, 0.7, 12.794], [4.386, 8.223, 7.785], [0.082, 2.246, 12.39], [6.209, 0.022, 7.704], [9.588, 1.004, 10.139], [0.701, 8.116, 7.526], [10.209, 9.089, 5.508], [0.653, 3.967, 10.541], [3.631, 4.195, 11.794], [6.171, 10.5, 6.074], [0.667, 1.459, 7.964], [8.781, 6.638, 10.143], [2.442, 8.984, 14.73], [4.303, 7.222, 10.387], [5.818, 1.536, 5.613], [7.659, 10.104, 5.498], [1.819, 3.884, 8.214], [4.148, 8.184, 6.162], [5.887, 1.155, 8.814], [1.2, 8.951, 6.222], [4.926, 4.071, 6.059], [9.696, 1.158, 8.554], [5.078, 9.391, 5.573], [8.866, 4.794, 12.845], [2.168, 7.765, 13.709], [1.77, 10.483, 6.234], [5.759, 2.565, 8.023], [8.047, 5.541, 17.563], [4.373, 2.467, 23.078], [0.373, 9.47, 21.489], [10.119, 4.501, 19.363], [0.503, 1.912, 17.538], [5.802, 9.109, 19.362], [7.039, 7.717, 21.975], [6.129, 9.875, 14.663], [4.376, 5.966, 23.077], [3.23, 0.718, 23.499], [3.816, 1.498, 19.036], [5.672, 7.715, 23.447], [1.484, 9.584, 17.704], [0.375, 5.969, 21.489], [5.623, 9.469, 21.491], [8.319, 2.722, 14.893], [0.42, 4.217, 23.444], [8.149, 2.467, 21.686], [8.151, 5.967, 21.684], [1.885, 4.81, 15.732], [7.048, 7.595, 19.853], [9.422, 0.248, 19.19], [8.545, 2.54, 18.308], [4.16, 3.177, 19.805], [6.312, 4.367, 15.897], [1.368, 0.788, 19.774], [8.479, 4.217, 23.497], [1.123, 5.901, 19.23], [5.62, 2.468, 21.491], [3.231, 7.718, 23.499], [2.697, 2.839, 16.636], [2.354, 4.205, 19.849], [0.37, 2.466, 21.486], [9.625, 2.466, 23.074], [3.229, 4.218, 23.502], [3.563, 0.086, 16.386], [5.671, 4.216, 23.447], [9.627, 9.466, 23.077], [6.637, 0.464, 19.748], [9.624, 5.966, 23.074], [0.423, 0.718, 23.446], [8.412, 6.01, 19.371], [1.788, 4.217, 21.973], [2.901, 9.468, 21.687], [4.668, 3.093, 16.164], [5.623, 5.966, 21.49], [4.789, 7.52, 15.785], [6.897, 9.252, 17.606], [1.783, 5.898, 17.376], [8.481, 0.719, 23.502], [4.375, 9.467, 23.076], [7.038, 0.717, 21.976], [0.088, 3.954, 15.444], [0.4, 9.266, 19.338], [6.537, 8.307, 15.802], [4.188, 8.685, 18.449], [2.898, 2.468, 21.688], [2.902, 5.966, 21.687], [10.247, 2.295, 19.361], [5.671, 0.719, 23.448], [1.788, 0.716, 21.972], [9.971, 1.99, 15.718], [1.797, 6.405, 14.487], [8.15, 9.468, 21.693], [1.79, 7.717, 21.973], [7.166, 4.415, 19.861], [8.481, 7.714, 23.501], [0.422, 7.718, 23.445], [7.037, 4.217, 21.973], [7.376, 6.711, 14.999], [7.755, 0.671, 18.055], [2.385, 1.018, 17.744], [8.238, 4.772, 14.784], [4.983, 1.793, 14.672], [5.975, 7.312, 12.717], [1.766, 7.738, 19.9], [4.945, 3.872, 18.185], [7.848, 7.846, 11.711], [3.132, 8.638, 16.758], [6.348, 1.862, 16.984], [3.838, 4.649, 15.144], [0.095, 0.687, 14.366], [1.036, 7.9, 12.484], [5.484, 5.728, 14.459], [9.96, 7.365, 19.048], [10.235, 6.141, 11.874], [4.153, 10.463, 14.273], [6.93, 1.275, 15.098], [7.004, 3.878, 17.868], [8.57, 0.51, 16.202]]}, "structure_after_r2SCAN": {"cell_angstrom": [10.5, 10.5, 29.0], "elements": "Si O Si O O Si Si O Si O O O O Si O Si O O O O Si O Si O O Si Si Si O O O O Si O O Si O O O Si O O O Si O Si O O O O O O O Si Si O O O O O O O Si Si Si O Si O O Si O O O Hf O O O Hf Hf O Hf O O O O O O O O O O Hf O O O Hf O O O Hf O O O O O Hf O O O Hf O Hf O Hf Hf O Hf O O O O O Hf Hf O Hf Hf O O O Hf O Hf Hf O O Hf O O O Hf O Hf Hf Sc O O O O Ag Sc O O O O Sc O Ag Sc Sc Sc O", "tags": "000011000110111111111010000111101010110101001101010011001110000000001100122111212212122122211111112122112221221221221211122211112212211221222111111111111111111111", "positions_angstrom": [[4.75, 7.036, 8.845], [2.42, 5.132, 6.099], [0.911, 1.338, 6.364], [9.968, 1.146, 5.595], [8.645, 0.339, 12.349], [7.573, 5.865, 9.508], [4.015, 5.354, 6.477], [6.361, 6.863, 9.055], [9.177, 10.267, 6.028], [2.128, 8.585, 9.989], [3.771, 0.244, 12.131], [8.077, 5.046, 8.198], [2.2, 3.665, 12.59], [3.753, 1.374, 11.01], [6.981, 4.873, 10.687], [0.96, 8.901, 11.134], [3.035, 4.708, 10.358], [10.323, 8.536, 10.021], [4.471, 0.966, 9.606], [4.271, 5.393, 12.432], [1.65, 4.718, 9.554], [4.184, 5.686, 8.086], [4.556, 6.974, 11.954], [8.884, 2.545, 8.31], [4.571, 6.675, 5.689], [6.017, 2.934, 6.452], [1.333, 4.062, 6.693], [8.201, 1.219, 10.99], [3.392, 7.776, 12.714], [6.49, 4.206, 13.263], [2.188, 1.847, 10.722], [9.097, 10.41, 7.668], [1.208, 2.847, 11.544], [2.568, 8.235, 5.708], [4.463, 2.793, 11.526], [8.727, 3.839, 7.337], [0.78, 10.269, 11.922], [6.993, 0.852, 9.99], [7.56, 3.459, 6.247], [7.536, 4.161, 12.044], [10.188, 4.301, 6.699], [7.855, 2.645, 11.573], [1.618, 2.688, 5.858], [0.97, 7.788, 9.061], [1.147, 6.204, 9.215], [10.235, 0.647, 12.783], [4.386, 8.223, 7.785], [0.026, 2.188, 12.368], [6.209, 0.022, 7.704], [9.57, 0.962, 10.129], [0.701, 8.116, 7.526], [10.209, 9.089, 5.508], [0.571, 3.946, 10.512], [3.567, 4.108, 11.762], [6.171, 10.5, 6.074], [0.667, 1.459, 7.964], [8.774, 6.676, 10.121], [2.227, 8.762, 14.619], [4.296, 7.183, 10.382], [5.818, 1.536, 5.613], [7.659, 10.104, 5.498], [1.819, 3.884, 8.214], [4.148, 8.184, 6.162], [5.887, 1.155, 8.814], [1.2, 8.951, 6.222], [4.926, 4.071, 6.059], [9.696, 1.158, 8.554], [5.078, 9.391, 5.573], [8.826, 4.72, 12.864], [2.022, 7.57, 13.575], [1.77, 10.483, 6.234], [5.759, 2.565, 8.023], [8.119, 4.966, 17.167], [4.292, 1.97, 22.724], [0.292, 8.974, 21.136], [10.021, 4.02, 19.059], [0.489, 1.537, 17.316], [5.742, 8.622, 19.022], [6.958, 7.22, 21.622], [5.952, 9.689, 14.238], [4.295, 5.469, 22.723], [3.149, 0.221, 23.146], [3.721, 1.071, 18.747], [5.591, 7.219, 23.094], [1.403, 9.172, 17.408], [0.294, 5.472, 21.136], [5.542, 8.973, 21.138], [8.12, 2.524, 14.792], [0.339, 3.72, 23.091], [8.068, 1.97, 21.333], [8.07, 5.471, 21.331], [1.753, 4.473, 15.397], [6.983, 7.091, 19.487], [9.302, -0.208, 18.798], [8.56, 2.067, 17.738], [4.079, 2.736, 19.516], [6.134, 4.097, 15.747], [1.264, 0.301, 19.469], [8.398, 3.721, 23.144], [1.038, 5.415, 18.902], [5.54, 1.972, 21.137], [3.15, 7.222, 23.145], [2.562, 2.46, 16.312], [2.257, 3.736, 19.518], [0.289, 1.97, 21.133], [9.544, 1.97, 22.721], [3.148, 3.721, 23.149], [3.567, -0.291, 16.168], [5.59, 3.72, 23.093], [9.546, 8.97, 22.724], [6.567, -0.005, 19.412], [9.543, 5.47, 22.721], [0.342, 0.222, 23.093], [8.361, 5.5, 18.988], [1.707, 3.721, 21.62], [2.82, 8.972, 21.334], [4.503, 2.768, 15.91], [5.542, 5.47, 21.136], [4.695, 7.278, 15.492], [6.734, 8.851, 17.226], [1.713, 5.492, 17.067], [8.4, 0.223, 23.148], [4.294, 8.971, 22.723], [6.957, 0.221, 21.623], [-0.089, 3.674, 15.319], [0.292, 8.786, 18.989], [6.425, 8.116, 15.345], [4.068, 8.246, 18.237], [2.817, 1.972, 21.335], [2.821, 5.47, 21.334], [10.132, 1.776, 19.06], [5.59, 0.222, 23.095], [1.707, 0.22, 21.619], [9.718, 1.777, 15.69], [1.678, 6.158, 14.261], [8.069, 8.971, 21.34], [1.709, 7.221, 21.62], [7.12, 3.9, 19.5], [8.4, 7.218, 23.148], [0.341, 7.222, 23.092], [6.956, 3.721, 21.62], [7.302, 6.451, 14.884], [7.589, 0.227, 17.652], [2.312, 0.601, 17.442], [8.178, 4.57, 14.822], [4.824, 1.533, 14.394], [5.898, 7.265, 12.757], [1.655, 7.257, 19.554], [4.841, 3.459, 17.928], [7.766, 7.731, 11.738], [3.076, 8.247, 16.511], [6.2, 1.484, 16.693], [3.717, 4.351, 14.924], [0.047, 0.585, 14.343], [0.915, 7.815, 12.37], [5.382, 5.444, 14.383], [9.862, 6.888, 18.69], [10.152, 6.049, 11.846], [3.973, 10.197, 14.026], [6.78, 1.026, 14.705], [6.902, 3.386, 17.522], [8.331, 0.093, 15.78]]}, "run_times": ["melt and quench of 2 cells with the learned potential PET-MAD, 64 runs (162 atoms): 1,986 to 4,595 s each on 4 vCPUs (AMD EPYC, Intel Xeon).", "r²SCAN relaxation, 125 runs (162 atoms): 136 to 668 s each on 16 vCPUs (AMD EPYC, Intel Xeon).", "HSE06 single point, 4 runs (162 atoms): 524 to 683 s each on 16 vCPUs (AMD EPYC)."]}